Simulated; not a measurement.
{"formula": "CaMgPd2Ge2", "space_group": "P-3m1", "property": "optical response and colour of a metal", "method": {"name": "r²SCAN", "program": "dft", "known_error": "In our tests on 21 metals, its reflectance near 633 nm missed the measured one by 4 percentage points in the median, but by 19 to 28 in copper, TiN and AuAl₂, and in an earlier test by 38 in VN."}, "notes": ["The spectrum is that of independent particles, without local fields or spin–orbit coupling. The free electrons' damping isn't calculated, but taken as 0.1 eV. The transitions between bands are smeared by 0.1 eV, and their lifetimes, which would smooth peaks and dips, are left out.", "A reflectance is a flat surface's at normal incidence, and the colour is that of its mirror reflection in daylight. They and ε are means over polarisations. The film is free-standing and has that mean ε, and the sunlight is AM1.5G. The sphere is far smaller than the wavelength, and a value for a range is a mean over photon energy. The dip is the lowest clear local minimum from 390 to 750 nm, and its place is only rough.", "The lowest plasmon is taken as the first energy at which ε₁ rises through zero with an ε₂ under 2, or under 5 if that zero is sharp. The strongest peak of energy loss can lie far higher. Over 8 eV ε₁ often grazes zero, so the plasmon can be many eV wide, and another zero could have counted. Its energy hasn't been tested against measurement."], "structure": {"cell": {"a": 4.331, "c": 6.988}, "sites": [["Ca", "1a", 0, 0, 0], ["Mg", "1b", 0, 0, 0.5], ["Pd", "2d", "1/3", "2/3", 0.331], ["Ge", "2d", "1/3", "2/3", 0.7191]], "relaxed_in": "r²SCAN", "starting_structure": "a calculated one from the Alexandria database"}, "values": {"unscreened_plasma_energy_of_free_electrons_eV": 5.58, "least_unscreened_plasma_energy_over_polarisations_eV": 2.88, "polarisation_of_plasmon_and_onset": "across c", "lowest_plasmon_eV": 14.69, "interband_onset_eV": null, "reflectance_percent": {"450 nm": 30, "550 nm": 65, "633 nm": 72, "650 nm": 72}, "permittivity_at_633_nm": {"ε1": -8.1, "ε2": 12}, "dip_in_reflectance": {"wavelength_nm": 390, "reflectance_percent": 28}, "interband_ε2": {"0.5 eV": 13, "0.75 eV": 43, "1 eV": 22, "1.25 eV": 16, "1.5 eV": 13, "2 eV": 11, "3 eV": 5.6, "5 eV": 6.7}, "plasmonic_quality_−ε1/ε2_at_633_nm": 0.68, "colour_CIELAB": {"L*": 83, "a*": -1, "b*": 34, "C*": 34}, "sunlight_absorbed_by_an_opaque_piece_percent": 37, "daylight_through_a_10_nm_film_percent": 48, "width_of_hyperbolic_range_eV": 0.0, "absorption_of_a_small_sphere_in_water_um2_per_um3": {"400 to 700 nm": 33, "700 to 1350 nm": 3.6}, "mean_interband_ε2_from_800_to_2500_nm": 24}, "ground_state": {"method": "r²SCAN", "program": "dft", "energy_above_hull_meV_per_atom": 10, "magnetic_order": "none"}, "notes_on_the_results": {"notes": ["The free electrons' plasma energy is 5.58 eV (6.5 across c and 2.9 along c). The plasmon is given for light polarised across c, where the crystal conducts best. That polarisation's ε₁ first rises through zero at 2.73 eV, but with an ε₂ of 4.5 that is too damped to count as a plasmon. With such a loss a zero counts only if its width is under a fifth of its energy, and this one's width is 1.37 eV. The lowest zero that is sharp, or has little loss, is the plasmon at 14.69 eV.", "Up to 8 eV, the mean ε₂ of the transitions between bands has local peaks of 43 at 0.8 eV and 8.9 at 4.0 eV. For light polarised across c, the ε₂ of the transitions between bands is already over 1 at 0.3 eV, the lowest energy that is looked at, so no onset is given. A clear window, in which it stays under 1 just above the plasmon, is looked for only where the plasmon lies under 5 eV.", "At 633 nm, by axis, ε is −11 + 5.4i across c and −2.9 + 25i along c. Depending on the polarisation, it reflects 78% across c and 59% along c, a contrast of 19 points.", "Between 0.5 and 5 eV, a small sphere of it in water absorbs with its most prominent peak at 2.38 eV, where its cross-section for each volume is 61 μm² per μm³ and ε is −3.4 + 3.3i for the polarisation that absorbs most. The sphere's plasmon needs ε₁ near −3.5 and a small ε₂.", "From 4.07 eV to 5.67 eV, ε₁ is negative for one polarisation and positive for another, and that is the widest of several such stretches. But to count as hyperbolic it has to be larger in size than ε₂ in both, and no such range is 0.05 eV wide. Within that stretch it comes nearest at 5.16 eV, where ε is −1.5 + 5.9i across c and 1.9 + 7.3i along c."]}, "run_times": {"this_property": ["r²SCAN single point with independent-particle optics (6 atoms, 700 k-points, 49 empty bands, k·p interpolation between the k-points): 27 min on 4 vCPUs (AMD EPYC)."]}}